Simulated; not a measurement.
{"formula": "SrPdSnSb", "space_group": "Cmcm", "property": "orbital make-up of the electronic states", "method": {"name": "r²SCAN+rVV10, with Löwdin's projections of the states", "program": "our DFT code", "known_error": "In our tests on 61 crystals, our DFT code and VASP agreed within 0.05 eV on a centre and 1 point on a share nine times in ten, but another choice of orbitals often changes a share by 10 to 60% of itself, and typically moves a centre by 0.1 eV, or by 0.3 for an early metal's d and 0.7 for a metal's p."}, "notes": ["Our DFT code projects the states on free atoms' orbitals, made orthogonal by Löwdin's method, and our own script averages over energy, so counts and shares are approximate.", "A shell's centre is the mean energy of the middle 80% of its filled states, over all its element's atoms, and its marks are the means around their 10% and 90% points. Its count includes its share of the bonds, so a formally empty shell has one too.", "Energies are from the Fermi level, and states are counted down to −12 eV, or −17 for Sn 5s, Sn 5p, Sb 5s and Sb 5p. A shell may have gaps between its marks, so its centre is a mean and needn't be a level. Weight in a distant band can pull a mark far out, and the centre too.", "Densities of states are of both spins, and are converged to about 5%, except beside narrow peaks and in dips. Those at the Fermi level are averaged over about 0.1 eV, so beside a steep edge they take in its tail.", "The rest of the states lies in shells that aren't named, such as most elements' outer s, or in no orbital, as between the atoms. Most metals' empty p shells aren't projected on, so their neighbours' counts and shares take in part of that weight.", "The empty d shell of Sr is projected on for the shares, and not for the counts.", "The d shell of Sr is wide enough to take in part of the neighbours' states, so its weight at the Fermi level can be too high.", "These states are calculated without spin–orbit coupling, which would split Sb 5p and Sn 5p."], "structure": {"cell": {"a": 4.568, "b": 19.273, "c": 4.737}, "sites": [["Sr", "4c", 0, 0.1056, 0.25], ["Pd", "4c", 0, 0.3221, 0.25], ["Sn", "4c", 0, 0.7475, 0.25], ["Sb", "4c", 0, 0.4573, 0.25]], "relaxed_in": "r²SCAN+rVV10", "starting_structure": "a calculated one, made by putting other elements into a structure from the Materials Project or the Crystallography Open Database and relaxing it with the learned potential PET-OMat"}, "values": {"filled_shells": {"Pd 4d": {"electrons_per_atom": 9.4, "centre_eV": -3.51, "lower_mark_eV": -4.8, "upper_mark_eV": -2.1}, "Sn 5s": {"electrons_per_atom": 1.5, "centre_eV": -7.5, "lower_mark_eV": -9.7, "upper_mark_eV": -2.0}, "Sn 5p": {"electrons_per_atom": 2.9, "centre_eV": -2.9, "lower_mark_eV": -6.3, "upper_mark_eV": -0.6}, "Sb 5s": {"electrons_per_atom": 1.7, "centre_eV": -9.64, "lower_mark_eV": -11.5, "upper_mark_eV": -4.2}, "Sb 5p": {"electrons_per_atom": 3.8, "centre_eV": -3.09, "lower_mark_eV": -6.0, "upper_mark_eV": -0.8}}, "states_at_the_fermi_level_per_eV_per_atom": 0.45, "mean_states_per_eV_per_atom_in_ranges_from_the_fermi_level": {"−1.5 to 0 eV": 0.48, "−0.3 to 0 eV": 0.39, "0 to 0.3 eV": 0.39, "0 to 1.5 eV": 0.37}, "shares_at_the_fermi_level_percent": {"Sb 5p": 28, "Sn 5p": 24, "Sr 4d": 16, "Pd 4d": 15, "Sn 5s": 7, "Sb 5s": 2, "the rest": 8}, "states_at_the_fermi_level_per_eV_per_atom_of_its_element": {"Sr 4d": 0.29, "Pd 4d": 0.26, "Sn 5s": 0.12, "Sn 5p": 0.42, "Sb 5s": 0.042, "Sb 5p": 0.5}}, "ground_state": {"method": "r²SCAN+rVV10", "program": "our DFT code", "energy_above_hull_meV_per_atom": 58, "magnetic_order": "none"}, "notes_on_the_results": {"notes": ["Within 1.5 eV of the Fermi level the density of states, per eV and atom and averaged over about 0.1 eV, is highest (0.70) at −1.00 eV. Within 1.5 eV of the Fermi level it is lowest (0.26) at +0.40 eV."]}, "run_times": {"this_property": ["Our DFT code, r²SCAN+rVV10 single point with density of states, 2 runs (8 atoms, 8×8×8 k-mesh, 3,150-point k-mesh for the density of states): 45 to 46 s each on 16 vCPUs (AMD EPYC).", "Of these, the runs added for the analysis of the shells (methods run: r²SCAN+rVV10) used 12 vCPU-minutes.", "Of these, the runs added for the analysis of the Fermi level (methods run: r²SCAN+rVV10) used 12 vCPU-minutes.", "A calculation may also rest on runs that weren't added for it."]}}